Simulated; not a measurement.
{"formula": "C15H12O4", "space_group": "P2_1", "property": "Bader charges", "method": {"name": "r²SCAN+rVV10, with Bader's analysis of the density", "program": "our DFT code", "known_error": "In our tests on over 100 crystals, our DFT code's and VASP's mean charges of an element differed by 0.01 e in the median, and by about 0.3 e at most, in perchlorates, where our DFT code's match a calculation with all the electrons."}, "notes": ["Sites are numbered by element in the order of the structure's list, and are given only where an element's atoms differ by 0.05 e or more.", "A Bader charge is not an oxidation state: in a salt it's usually smaller, and in an alloy it also counts how the atoms share the space.", "Our own script averages the atoms' charges, and gives any maximum of the density on a bond between two like atoms of a non-metal or metalloid to those atoms."], "caution": "The crystal's structure or ground state is in some doubt; see the notes after the results.", "values": {"mean_charges_e": {"C": 0.21, "H": 0.12, "O": -1.15}, "charges_of_unlike_sites_e": {"C1": 0.55, "C2": 1.0, "C3": -0.04, "C4": 0.01, "C5": -0.04, "C6": -0.02, "C7": 0.35, "C8": 0.54, "C9": -0.03, "C10": -0.02, "C11": -0.07, "C12": -0.04, "C13": 1.05, "C14": -0.02, "C15": -0.03, "H1": 0.62, "H2": 0.09, "H3": 0.09, "H4": 0.08, "H5": 0.1, "H6": 0.08, "H7": 0.02, "H8": 0.09, "H9": 0.05, "H10": 0.1, "H11": 0.06, "H12": 0.03, "O1": -1.16, "O2": -1.2, "O3": -1.09, "O4": -1.15}, "mean_basin_volumes_Å3": {"C": 9.7, "H": 5.8, "O": 16.4}}, "structure": {"cell": {"a": 10.115, "b": 4.97, "c": 11.465, "beta": 100.44}, "sites": [["C", "2a", 0.0931, 0, 0.3998], ["C", "2a", 0.1081, 0.7001, 0.2107], ["C", "2a", 0.1382, 0.4863, 0.0217], ["C", "2a", 0.1491, 0.9156, 0.2927], ["C", "2a", 0.1781, 0.6829, 0.1071], ["C", "2a", 0.2002, 0.4657, 0.9232], ["C", "2a", 0.2028, 0.2003, 0.4587], ["C", "2a", 0.25, 0.0866, 0.2798], ["C", "2a", 0.2828, 0.8605, 0.0936], ["C", "2a", 0.3037, 0.6406, 0.9103], ["C", "2a", 0.3061, 0.2009, 0.6684], ["C", "2a", 0.3006, 0.0903, 0.5616], ["C", "2a", 0.3275, 0.0735, 0.182], ["C", "2a", 0.3454, 0.8365, 0.9955], ["C", "2a", 0.3854, 0.8568, 0.5389], ["H", "2a", 0.0301, 0.7712, 0.6827], ["H", "2a", 0.0579, 0.3508, 0.034], ["H", "2a", 0.0824, 0.8351, 0.4603], ["H", "2a", 0.1569, 0.3861, 0.4826], ["H", "2a", 0.1677, 0.3123, 0.8572], ["H", "2a", 0.2421, 0.3699, 0.6802], ["H", "2a", 0.324, 0.6848, 0.5031], ["H", "2a", 0.3534, 0.6253, 0.8346], ["H", "2a", 0.3733, 0.1209, 0.7453], ["H", "2a", 0.4267, 0.9729, 0.9865], ["H", "2a", 0.4511, 0.7957, 0.6206], ["H", "2a", 0.4484, 0.9068, 0.4738], ["O", "2a", 0.0361, 0.6192, 0.63], ["O", "2a", 0.0194, 0.5366, 0.2228], ["O", "2a", 0.2803, 0.2706, 0.364], ["O", "2a", 0.4207, 0.2269, 0.1776]], "relaxed_in": "r²SCAN+rVV10", "starting_structure": "a measured one from the Crystallography Open Database"}, "ground_state": {"method": "r²SCAN+rVV10", "program": "our DFT code", "energy_above_hull_meV_per_atom": 253, "magnetic_order": "none"}, "notes_on_the_results": {"notes": ["The remaining notes are on the crystal's structure and ground state.", "Its volume ends 7% smaller than in the measured structure from which it began. The calculation leaves out thermal and zero-point expansion.", "In our tests on crystals of molecules, so narrow a gap in r²SCAN+rVV10 was typically 25 to 40% narrower than HSE06's, which may itself be too narrow."]}, "run_times": {"this_property": ["Our DFT code, r²SCAN+rVV10 single point with Bader charges (62 atoms, 72 k-points): 29 s on 16 vCPUs (AMD EPYC)."]}}